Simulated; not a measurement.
{"formula": "SrPd2SnSi", "space_group": "P4/nmm", "property": "Mössbauer parameters", "of": {"nucleus": "119Sn"}, "method": {"name": "r²SCAN", "program": "dft", "known_error": "In our tests its isomer shifts missed 27 measured ones by 0.12 mm/s on average, and its splittings were typically a quarter off, and too large for tin(II)."}, "notes": ["The parameters are for atoms at rest. Velocities are for the γ ray of 23.87 keV. The splitting has the sign of eQVzz, for the excited level's tabulated quadrupole moment Q of −132 mb (Stone, IAEA, INDC(NDS)-0833, 2021).", "The isomer shift is against CaSnO₃ or SnO₂, from the density at the nucleus by a straight line that is fitted to the measured shifts of 27 sites. How well it ranks similar crystals hasn't been tested.", "Spin–orbit coupling is left out, which can move the gradients at and beside Sn. In our tests it moved some heavy elements' by next to nothing, and Bi's in Bi₂Se₃ by over half."], "structure": {"origin_choice": 2, "cell": {"a": 4.439, "c": 10.477}, "sites": [["Sr", "2c", 0.25, 0.25, 0.2358], ["Pd", "2a", 0.75, 0.25, 0], ["Pd", "2c", 0.25, 0.25, 0.6624], ["Sn", "2b", 0.75, 0.25, 0.5], ["Si", "2c", 0.25, 0.25, 0.893]], "relaxed_in": "r²SCAN", "starting_structure": "a guess, made by putting other elements into another crystal's structure, and relaxing or resizing it with learned potentials"}, "values": {"sites": {"Sn": {"isomer_shift_mm_per_s": 1.94, "quadrupole_splitting_mm_per_s": 1.3, "Vzz_1e21_V_per_m2": -15.7, "asymmetry": 0, "Vzz_axis": "along c"}}}, "ground_state": {"method": "r²SCAN", "program": "dft", "energy_above_hull_meV_per_atom": 0, "magnetic_order": "none"}, "notes_on_the_results": {"notes": ["By Löwdin's projections, Sn's valence shell holds 1.36 s and 2.73 p electrons, of which the p orbital along the axis of Vzz holds 1.07 electrons, and the two across it 0.83 each on average. These counts move charge from anions to cations, so they compare only between sites with like neighbours, and to about 0.03 electron. In our tests such counts followed large changes of a gradient, but not always those of about 10%. In a few test crystals an s electron was worth about +3.6 mm/s of shift, and a p electron −0.4."]}, "run_times": {"this_property": ["r²SCAN single point with electric field gradients, 2 runs (10 atoms): 9 s (968 k-points) and 18 s (1,960 k-points) on 16 vCPUs (AMD EPYC).", "r²SCAN single point (10 atoms, 432 k-points): 27 s on 4 vCPUs (AMD EPYC).", "Together these used 9.0 vCPU-minutes."]}}